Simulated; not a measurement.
{"formula": "V2Ni8As", "space_group": "C2/m", "property": "plasma frequency and Fermi velocity", "method": {"name": "r²SCAN", "program": "The DFT code and BoltzTraP2 26.3.1", "known_error": "In our tests on 28 metals, its plasma frequencies missed the measured ones by 13% in the median and were mostly too high, most of all in the magnets Fe and FeSn, at 1.7 and 2.6 times the measured."}, "notes": ["BoltzTraP2 interpolated the bands from 15584 irreducible k-points. The sums over the Fermi surface are at 300 K, without spin–orbit coupling. The plasma frequency is Drude's, unscreened. All electrons are taken to have one mean free path λ, which isn't calculated. Correlations that make electrons heavier are left out.", "These are the figures of the magnetic order that is given, and can change much with that order."], "caution": "The crystal's structure or ground state is in some doubt; see the notes after the results.", "structure": {"cell": {"a": 12.742, "b": 3.574, "c": 5.58, "beta": 105.01}, "sites": [["V", "4i", 0.2791, 0, 0.3501], ["Ni", "4i", 0.0921, 0, 0.4521], ["Ni", "4i", 0.1791, 0, 0.9101], ["Ni", "4i", 0.3547, 0, 0.8086], ["Ni", "4i", 0.4573, 0, 0.2727], ["As", "2a", 0, 0, 0]], "relaxed_in": "r²SCAN", "starting_structure": "a calculated one from the Alexandria database"}, "values": {"plasma_frequency_eV": 2.06, "rms_fermi_velocity_1e5_m_per_s": 1.42, "resistivity_times_mean_free_path_1e-16_ohm_m2": 18.7, "lowest_plasma_frequency_eV": 1.74, "highest_plasma_frequency_eV": 2.29, "resistivity_times_mean_free_path_along_best_axis_1e-16_ohm_m2": 15.1, "resistivity_times_mean_free_path_along_worst_axis_1e-16_ohm_m2": 24.3}, "ground_state": {"method": "r²SCAN", "program": "dft", "energy_above_hull_meV_per_atom": 92, "magnetic_order": "antiferromagnetic"}, "notes_on_the_results": {"notes": ["The plasma frequency is 2.29 eV along b, 2.10 along c and 1.74 normal to the bc plane, with a root mean square of 2.06. On their own k-mesh, these sums have 0.89 states per eV and atom at the Fermi level.", "The resistivity times λ is 15.1 × 10⁻¹⁶ Ω m² along b, 18.8 at 8° from c and 24.3 at 8° from the normal to the bc plane, with a harmonic mean of 18.7.", "The remaining notes are on the crystal's structure and ground state.", "DFT often gives a metal weak moments that the real one lacks, so this one's may not be real."]}, "run_times": {"this_property": ["r²SCAN single point with band energies, 111 runs (22 atoms, 432 k-points, spin-polarised): from 50 s (bands at 129 k-points) to 4.0 min (bands at 240 k-points) on 16 vCPUs, summing to 3.1 h.", "BoltzTraP2, band interpolation and Boltzmann transport, 4 runs (22 atoms): from 9 s (26 bands, 111 irreducible k-points) to 33 s (28 bands, 1,876 irreducible k-points) on 4 vCPUs (AMD EPYC), summing to 66 s.", "BoltzTraP2, band interpolation and Boltzmann transport, 2 runs (22 atoms, 28 bands): 84 s (5,156 irreducible k-points) and 14 min (15,584 irreducible k-points) on 32 vCPUs (Intel Xeon).", "Together these used 57 vCPU-hours."]}}